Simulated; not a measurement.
{"formula": "MnSnVSe3", "space_group": "Cmcm", "property": "magnetic ground state among collinear orders", "method": {"name": "r²SCAN", "program": "dft", "known_error": "On metals of V to Ni other than oxides and halides in our tests, it told rightly whether a magnet has a net moment or is an antiferromagnet in 82 of 96, made strong magnets' net moments 14% too large on average, and gave moments to 13 of 22 that have no magnetic order. Its competing phases and elements may have used any of our builds. Put on one zero, their energies agreed within 0.13 meV per atom in nine of ten, but about one magnetic run in fifty ended in another state."}, "notes": ["The moments are spins alone, and a site's is that within a sphere whose radius is about 0.4 of its atom's shortest bond.", "A label such as Se1 counts that element's sites, in the structure's order.", "The values with spin–orbit coupling rest on a further run, with no atom moved and the spins started along c. All the others leave it out.", "Plain r²SCAN's moments in the antiferromagnetic metals that we tested were about right where the measured ones are large, but 1 to 2 μB too high where those are about 2 μB or less. Plain r²SCAN also gives moments, small or large, to many metals that have no magnetic order.", "Without a U, r²SCAN can turn an insulating sulfide or selenide with moments into a metal, as r²SCAN did GaV₄S₈ in our tests, though most such metals had no gap in HSE06 either."], "caution": "Some of these results are doubtful; see the notes after them.", "structure": {"cell": {"a": 3.683, "b": 15.461, "c": 9.744}, "sites": [["Mn", "4c", 0, 0.3561, 0.25], ["Sn", "4c", 0, 0.7156, 0.25], ["V", "4a", 0, 0, 0], ["Se", "4c", 0, -0.0338, 0.25], ["Se", "8f", 0, 0.3803, -0.025]], "relaxed_in": "r²SCAN", "starting_structure": "a calculated one from the Alexandria database"}, "values": {"magnetic_order": "antiferromagnetic", "kind_of_order_is_decided_in_this_method": true, "net_moment_μB_per_formula_unit": 0.0, "site_moments_μB": {"Mn": [3.96, -3.96], "V": [2.07, -2.07], "Se1": [0.05, -0.05]}, "with_spin_orbit": {"sizes_of_spin_moments_μB": {"Mn": 3.96, "V": 2.07}}, "without_it_on_the_same_k_points": {"sizes_of_spin_moments_μB": {"Mn": 3.96, "V": 2.07}}, "list_of_orders": [{"order": "the ground state's order (spins opposed in all of the Mn–Mn pairs at 3.75 Å, half of the Mn–V pairs at 3.83 Å, none of the V–V pairs at 4.88 Å and none of the Mn–V pairs at 5.95 Å)", "energy_meV_per_magnetic_atom": -5.6}, {"order": "spins opposed in none of the Mn–Mn pairs at 3.75 Å, none of the Mn–V pairs at 3.83 Å, none of the V–V pairs at 4.88 Å and all of the Mn–V pairs at 5.95 Å", "energy_meV_per_magnetic_atom": -1.1}, {"order": "spins opposed in all of the Mn–Mn pairs at 3.75 Å, half of the Mn–V pairs at 3.83 Å, none of the V–V pairs at 4.88 Å and all of the Mn–V pairs at 5.95 Å", "energy_meV_per_magnetic_atom": -0.6}, {"order": "parallel spins", "energy_meV_per_magnetic_atom": 0}, {"order": "spins opposed in all of the Mn–Mn pairs at 3.75 Å, half of the Mn–V pairs at 3.83 Å, all of the V–V pairs at 4.88 Å and half of the Mn–V pairs at 5.95 Å", "energy_meV_per_magnetic_atom": 16.3}, {"order": "Mn opposed to V (spins opposed in none of the Mn–Mn pairs at 3.75 Å, all of the Mn–V pairs at 3.83 Å, none of the V–V pairs at 4.88 Å and all of the Mn–V pairs at 5.95 Å)", "energy_meV_per_magnetic_atom": 66}]}, "ground_state": {"method": "r²SCAN", "program": "dft", "energy_above_hull_meV_per_atom": 156}, "notes_on_the_results": {"notes": ["By their coarse meshes of k-points, the list's energies can be several meV off.", "The crystal's relaxation moved far from the starting structure.", "Spins are opposed in all of the Mn–Mn pairs at 3.68 Å and in all of the V–V pairs at 3.68 Å. The spins form (110) layers 1.0 to 1.3 Å apart, three up and three down. The pairs that Se bridges at over 140° are V–Se–V at 4.87 Å (156°), all parallel.", "This is the lowest state found from 17 collinear starts. The list's distances and energies, per Mn or V atom, are from rougher runs with fewer k-points, on the structure relaxed from parallel spins. With the two compared states relaxed and with the full k-points, this state lies 17.3 meV per Mn or V atom below parallel spins. The list leaves out further states, from +19.9 up.", "By our own fit to the orders' energies, the couplings compete. So a non-collinear order, which this search leaves out, may be lower on the undistorted crystal, although this order's distortion can make up for that.", "In its magnetic order, a distortion strains the crystal by up to 0.9% and shifts atoms by up to 0.04 Å, which is averaged out in the structure that is given. Before that averaging, Mn has 4 Se (1 at 2.48, 1 at 2.54 and 2 at 2.71 Å)."]}}